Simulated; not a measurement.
{"formula": "Na5CuO2S", "space_group": "P4/mmm", "property": "spin–orbit splittings at the band edges", "method": {"name": "r²SCAN with spin–orbit coupling", "program": "dft", "known_error": "In our tests on 11 semiconductors with no atom heavier than tellurium, r²SCAN's split-off energies were typically 5% under the measured ones (in Carrier and Wei, arXiv:cond-mat/0403409), while its gaps are usually too narrow, and its spin splittings have had only one test against measurement (Sakano et al., arXiv:1205.3005)."}, "notes": ["The bands, and so the gap, were made self-consistent with spin–orbit coupling, with no atom moved.", "The crystal has an inversion, which with time reversal keeps every level twofold, so no band's spins are split.", "The remaining notes are on the crystal's structure and ground state.", "r²SCAN puts Cu's and Ag's filled d levels too high, so such a compound's gap is typically 0.6 to 1.1 eV too narrow, and can close."], "structure": {"cell": {"a": 4.519, "c": 8.097}, "sites": [["Na", "1a", 0, 0, 0], ["Na", "4i", 0, 0.5, 0.2397], ["Cu", "1b", 0, 0, 0.5], ["O", "2g", 0, 0, 0.2797], ["S", "1c", 0.5, 0.5, 0]], "relaxed_in": "r²SCAN", "starting_structure": "a measured one from the Crystallography Open Database"}, "values": {"r²SCAN_gap_without_the_coupling_eV": 2.03, "r²SCAN_gap_with_the_coupling_eV": 1.99, "valence_top_at": "Z", "conduction_bottom_at": "Γ", "valence_spin_splitting_meV": 0, "valence_spin_splitting_coefficient_α_eV_Å": 0, "conduction_spin_splitting_meV": 0, "conduction_spin_splitting_coefficient_α_eV_Å": 0}, "ground_state": {"method": "r²SCAN", "program": "dft", "energy_above_hull_meV_per_atom": 0, "magnetic_order": "none"}, "notes_on_the_results": {"notes": ["Without the coupling, neither edge is a threefold level that lies clear of the other bands, so no split-off energy is given."]}, "run_times": {"this_property": ["r²SCAN+SOC single point with band energies (9 atoms, 75 k-points, with a search for the band edges over many further k-points): 6 s on 16 vCPUs (AMD EPYC)."]}}